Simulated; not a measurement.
{"material": "amorphous SiO₂/largely crystalline HfO₂ with an oxide layer of 75% Ti and 25% Tb", "family": "dipole layers between amorphous silica and largely crystalline hafnia", "design": {"dopant": "Tb", "codopant": "Ti", "share": 75}, "added_cations_1e14_per_cm2": {"Tb": 1.81, "Ti": 5.44}, "method": "Learned potentials made this structure. NEP89 quenched the two films, and PET-MAD relaxed them, and then, with every mass set to 25 u, melted the middle of the stack at 5000 K, held it at 3200 K for 4.5 ps, cooled it to 1400 K in 9 ps and then to 100 K, and relaxed it. r²SCAN in our DFT code at 500 eV (PAW, Γ point, dipole correction) then relaxed it for up to 12 steps, towards 0.12 eV/Å. Atoms tagged 0 stayed where the potentials put them, and those tagged 2 moved as one body. The undoped stacks' and crystalline oxides' values were calculated beforehand in our DFT code, with the same PAW files. A threshold shift is the vacuum step of a blank, which is the same stack with a layer of HfO₂, less this stack's. The learned potential is poor for open 4f shells, so it melted Y in place of Tb, and only the DFT relaxation tells the two apart. There Tb is trivalent, with its 4f electrons held in the core, so their levels are left out of the gap.", "check_against_measurements": "This method missed its check: for six elements, differences between mean shifts were 0.32 V off, where 0.25 was allowed and predicting no change gives 0.44. That supports a large change's direction, and not its size. The other quantities are unchecked. No measured shift was compared for Tb. Measured with Ti alone, in other stacks: about +0.25 V for 1 nm of its oxide (Maeng et al., Applied Physics Letters 96, 082905, 2010).", "limits": "There is no silicon channel, gate metal or fixed charge, and the layer was put at the interface by hand. The potentials have no explicit long-range electrostatics. PET-MAD's energies favour large dipoles more than r²SCAN's do, so it probably exaggerates differences between layers. The slab's free faces can set its gap. The melt's height is fixed by an assumed volume for each oxide, which the added thickness mostly repeats.", "note": "This is one small glass. Its step scatters from glass to glass by 0.6 to 1.2 V, depending on the layer, so only the mean of many is a prediction. A state's shares are as our DFT code divides it among the atoms, and another division would give other shares.", "caution": "Some of these results are doubtful; see the notes after them.", "zero_of_the_shifts": "The blank only adds HfO₂ to HfO₂, which should shift nothing, yet its vacuum step lies 0.26 ± 0.05 V from that of the stack with no layer, for an unknown cause. So the zero of these shifts is unsure by about that much, and those from the blank were mostly more negative than the measured ones. This layer's mean shift is negative from the blank and positive from the stack with no layer, so the calculation doesn't show which way it moves a threshold.", "threshold_shift_of_all_cells_V": {"mean": -0.127, "standard_error": 0.06, "cells": 128, "mean_from_the_stack_with_no_layer": 0.138}, "r2SCAN": {"vacuum_step_hafnia_less_silica_eV": -2.322, "slab_gap_eV": 2.117, "highest_filled_state_shares": {"Si": 0.06, "O": 0.94, "Hf": 0.0, "Tb": 0.0, "Ti": 0.0}, "lowest_empty_state_shares": {"Si": 0.0, "O": 0.19, "Hf": 0.02, "Tb": 0.01, "Ti": 0.78}, "threshold_shift_V": 0.481, "largest_force_left_eV_per_angstrom": 0.085, "dopants": {"Tb": {"effective_coordination_number": 5.66, "oxygen_bond_angstrom": 2.303, "share_of_its_oxygens_on_Si": 0.42, "share_of_its_oxygens_on_Hf": 0.5}, "Ti": {"effective_coordination_number": 4.66, "oxygen_bond_angstrom": 1.898, "share_of_its_oxygens_on_Si": 0.43, "share_of_its_oxygens_on_Hf": 0.74}}, "Si_O_Si_bridges": 40, "oxygens_on_one_Si": 17, "O_O_bonds": 0}, "structure_from_the_learned_potentials": {"cell_angstrom": [10.5, 10.5, 29.0], "elements": "Si O O O O Si Si O O O Si O Si O O Si Si O Si Si O O O O O O O Si O O Si O O O O O O O Si O Si Si O O Si O Si O O O O Si O O O O Si O O O Si O O Si O O Si O O Si Si Si O O O O Hf O O Hf Hf O O O O O Hf O O O O O Hf O O O Hf O O O O O O Hf O O Hf Hf Hf O O O O O Hf O O Hf Hf Hf O O Hf O O Hf O O O O Hf Hf O O Hf O Hf O Hf Hf O Hf Hf O Tb O O O Tb Ti O O O Ti O Ti O Ti O O O O Ti Ti O O O", "tags": "11111010010010001101010101001101001111001001101010010010000111100101101111211121121112111212112221221111212212122111111222222121212211222212222211111111111111111111111", "positions_angstrom": [[8.113, 4.661, 11.744], [6.882, 5.27, 16.733], [2.574, 8.478, 11.336], [9.282, 8.554, 10.722], [8.972, 4.257, 15.736], [1.683, 9.349, 5.954], [8.941, 6.993, 9.817], [3.358, 4.165, 8.55], [4.925, 0.256, 5.712], [9.098, 5.734, 10.99], [9.61, 0.079, 6.138], [5.833, 0.377, 8.178], [3.436, 2.002, 11.308], [0.012, 7.313, 8.83], [5.95, 8.423, 5.382], [5.747, 9.278, 8.448], [8.685, 2.237, 10.054], [4.495, 2.964, 12.022], [7.364, 8.308, 6.226], [3.243, 0.061, 15.08], [2.105, 6.207, 7.798], [8.9, 4.135, 13.132], [8.967, 1.576, 5.96], [7.065, 9.287, 12.026], [4.511, 8.769, 7.503], [5.403, 9.064, 9.98], [7.072, 8.589, 7.81], [4.584, 9.181, 5.909], [8.628, 0.72, 10.754], [3.324, 0.44, 11.749], [1.116, 0.447, 8.259], [4.154, 6.265, 17.499], [8.209, 4.13, 6.651], [3.106, 8.949, 5.231], [2.566, 6.582, 15.452], [3.237, 6.084, 12.539], [7.761, 3.313, 10.862], [5.088, 7.65, 12.014], [8.014, 2.541, 6.882], [8.266, 6.064, 8.551], [4.133, 6.724, 15.93], [0.682, 6.831, 7.426], [0.907, 7.991, 6.348], [0.942, 10.302, 12.39], [6.285, 8.23, 11.037], [1.533, 2.036, 8.244], [8.671, 9.778, 11.598], [8.243, 2.182, 8.454], [1.954, 2.65, 11.433], [2.145, 10.183, 7.266], [6.48, 2.259, 6.475], [2.04, 10.026, 11.255], [10.131, 0.107, 7.696], [10.202, 5.732, 6.77], [6.657, 5.192, 12.255], [7.892, 6.78, 6.057], [8.597, 5.654, 7.001], [3.987, 2.076, 7.284], [8.492, 9.428, 5.819], [1.44, 4.914, 9.996], [9.7, 3.589, 14.409], [3.655, 6.447, 10.011], [10.164, 2.921, 10.352], [5.31, 1.259, 6.916], [0.48, 10.253, 5.26], [3.766, 1.9, 9.75], [3.064, 2.584, 8.482], [1.432, 10.405, 9.788], [7.258, 7.26, 10.303], [2.675, 5.5, 9.117], [3.581, 7.243, 11.428], [0.887, 3.778, 10.989], [9.99, 2.004, 14.434], [2.994, 4.098, 14.027], [1.893, 9.265, 21.955], [7.078, 2.509, 19.687], [7.236, 9.586, 18.199], [7.347, 10.449, 20.035], [8.891, 9.265, 21.954], [0.195, 0.108, 14.168], [1.837, 6.804, 19.647], [3.643, 8.939, 23.768], [4.758, 8.191, 15.733], [3.918, 0.002, 20.102], [0.017, 0.148, 19.904], [1.889, 1.292, 21.754], [0.066, 4.43, 17.291], [1.621, 5.424, 18.136], [3.544, 2.556, 19.29], [5.392, 4.013, 21.954], [7.198, 5.588, 19.996], [8.893, 4.017, 21.957], [5.171, 6.399, 19.495], [3.932, 3.443, 16.358], [3.642, 1.246, 23.708], [0.141, 6.498, 23.718], [3.644, 10.378, 22.237], [0.097, 5.454, 20.156], [7.142, 6.497, 23.713], [1.893, 4.017, 21.952], [0.165, 7.991, 19.843], [8.897, 5.53, 18.072], [3.602, 7.718, 19.83], [5.123, 1.57, 19.759], [0.145, 3.687, 23.767], [5.94, 8.104, 18.654], [5.392, 7.792, 23.344], [0.141, 10.38, 22.238], [7.374, 4.08, 18.458], [7.141, 3.687, 23.769], [6.426, 2.553, 16.848], [0.141, 8.94, 23.767], [8.89, 1.293, 21.757], [3.44, 5.275, 20.057], [4.944, 4.575, 13.034], [4.802, 0.256, 14.542], [0.78, 4.666, 12.378], [8.914, 1.419, 19.6], [9.095, 6.685, 19.738], [8.891, 7.793, 23.344], [8.893, 6.544, 21.76], [3.644, 6.497, 23.716], [5.392, 2.541, 23.343], [5.39, 1.292, 21.757], [0.142, 1.247, 23.71], [3.295, 4.156, 18.257], [7.14, 8.938, 23.768], [1.758, 8.472, 17.877], [5.39, 6.54, 21.76], [9.067, 9.996, 13.187], [8.892, 2.542, 23.343], [1.891, 7.794, 23.348], [0.008, 9.39, 15.91], [8.736, 8.184, 18.261], [0.142, 5.132, 22.245], [5.393, 9.263, 21.952], [3.643, 5.13, 22.242], [7.143, 1.246, 23.714], [10.46, 9.367, 18.307], [7.143, 5.129, 22.242], [1.891, 6.544, 21.763], [1.892, 2.542, 23.34], [7.143, 10.38, 22.24], [3.642, 3.688, 23.768], [3.85, 9.262, 18.339], [0.7, 7.113, 13.896], [10.34, 6.516, 16.339], [2.228, 1.337, 14.675], [6.347, 8.917, 14.368], [1.707, 5.552, 13.613], [5.366, 4.427, 18.629], [3.631, 0.359, 16.646], [9.38, 3.103, 18.461], [8.461, 6.195, 16.147], [0.715, 4.228, 14.953], [5.564, 0.95, 16.32], [1.6, 3.11, 17.118], [5.678, 4.082, 15.914], [5.572, 0.4, 18.122], [5.94, 3.394, 14.339], [6.846, 10.168, 16.131], [2.249, 9.346, 14.731], [2.327, 3.063, 15.359], [1.058, 7.804, 15.519], [4.951, 5.674, 14.949], [8.913, 0.29, 17.927], [7.77, 7.409, 15.133]]}, "structure_after_r2SCAN": {"cell_angstrom": [10.5, 10.5, 29.0], "elements": "Si O O O O Si Si O O O Si O Si O O Si Si O Si Si O O O O O O O Si O O Si O O O O O O O Si O Si Si O O Si O Si O O O O Si O O O O Si O O O Si O O Si O O Si O O Si Si Si O O O O Hf O O Hf Hf O O O O O Hf O O O O O Hf O O O Hf O O O O O O Hf O O Hf Hf Hf O O O O O Hf O O Hf Hf Hf O O Hf O O Hf O O O O Hf Hf O O Hf O Hf O Hf Hf O Hf Hf O Tb O O O Tb Ti O O O Ti O Ti O Ti O O O O Ti Ti O O O", "tags": "11111010010010001101010101001101001111001001101010010010000111100101101111211121121112111212112221221111212212122111111222222121212211222212222211111111111111111111111", "positions_angstrom": [[8.056, 4.659, 11.674], [6.784, 5.139, 16.582], [2.514, 8.434, 11.321], [9.223, 8.546, 10.66], [8.874, 4.108, 15.632], [1.683, 9.349, 5.954], [8.928, 6.99, 9.798], [3.358, 4.165, 8.55], [4.925, 0.256, 5.712], [9.066, 5.741, 10.977], [9.61, 0.079, 6.138], [5.833, 0.377, 8.178], [3.394, 1.941, 11.27], [0.012, 7.313, 8.83], [5.95, 8.423, 5.382], [5.747, 9.278, 8.448], [8.649, 2.224, 10.038], [4.474, 2.891, 11.962], [7.364, 8.308, 6.226], [3.143, -0.043, 14.895], [2.105, 6.207, 7.798], [8.818, 4.092, 13.05], [8.967, 1.576, 5.96], [7.009, 9.276, 11.962], [4.511, 8.769, 7.503], [5.348, 9.044, 9.964], [7.072, 8.589, 7.81], [4.584, 9.181, 5.909], [8.577, 0.714, 10.743], [3.261, 0.39, 11.733], [1.116, 0.447, 8.259], [4.044, 6.084, 17.331], [8.209, 4.13, 6.651], [3.106, 8.949, 5.231], [2.46, 6.461, 15.306], [3.182, 6.05, 12.489], [7.708, 3.314, 10.799], [5.042, 7.651, 12.018], [8.014, 2.541, 6.882], [8.266, 6.064, 8.551], [4.015, 6.597, 15.79], [0.682, 6.831, 7.426], [0.907, 7.991, 6.348], [0.852, 10.251, 12.311], [6.236, 8.202, 10.996], [1.533, 2.036, 8.244], [8.612, 9.759, 11.544], [8.243, 2.182, 8.454], [1.927, 2.617, 11.38], [2.145, 10.183, 7.266], [6.48, 2.259, 6.475], [1.987, 9.981, 11.222], [10.131, 0.107, 7.696], [10.202, 5.732, 6.77], [6.593, 5.188, 12.182], [7.892, 6.78, 6.057], [8.597, 5.654, 7.001], [3.987, 2.076, 7.284], [8.492, 9.428, 5.819], [1.434, 4.898, 9.976], [9.617, 3.499, 14.295], [3.671, 6.438, 9.999], [10.13, 2.889, 10.321], [5.31, 1.259, 6.916], [0.48, 10.253, 5.26], [3.751, 1.842, 9.723], [3.064, 2.584, 8.482], [1.406, 10.376, 9.765], [7.211, 7.228, 10.286], [2.675, 5.5, 9.117], [3.541, 7.224, 11.411], [0.86, 3.738, 10.928], [9.93, 1.92, 14.323], [2.907, 4.027, 13.902], [1.765, 9.022, 21.718], [6.948, 2.282, 19.472], [7.118, 9.373, 17.957], [7.209, 10.215, 19.804], [8.764, 9.022, 21.716], [0.119, 0.017, 14.089], [1.74, 6.601, 19.43], [3.516, 8.696, 23.53], [4.6, 8.091, 15.662], [3.811, -0.239, 19.856], [-0.116, -0.073, 19.696], [1.761, 1.05, 21.516], [-0.036, 4.248, 17.147], [1.54, 5.235, 17.927], [3.422, 2.334, 19.129], [5.264, 3.771, 21.716], [7.074, 5.356, 19.781], [8.765, 3.774, 21.72], [5.069, 6.186, 19.272], [3.816, 3.277, 16.176], [3.514, 1.003, 23.471], [0.014, 6.256, 23.481], [3.516, 10.135, 22.0], [-0.027, 5.223, 19.918], [7.015, 6.254, 23.476], [1.766, 3.774, 21.715], [0.061, 7.767, 19.603], [8.792, 5.313, 17.899], [3.494, 7.512, 19.61], [5.003, 1.328, 19.536], [0.017, 3.444, 23.53], [5.842, 7.886, 18.439], [5.264, 7.55, 23.106], [0.014, 10.137, 22.001], [7.274, 3.848, 18.253], [7.013, 3.444, 23.532], [6.332, 2.398, 16.656], [0.014, 8.698, 23.53], [8.762, 1.05, 21.52], [3.335, 5.061, 19.842], [4.884, 4.526, 12.92], [4.7, 0.115, 14.355], [0.692, 4.612, 12.307], [8.783, 1.198, 19.384], [8.983, 6.477, 19.522], [8.764, 7.55, 23.107], [8.766, 6.302, 21.522], [3.516, 6.254, 23.478], [5.264, 2.299, 23.106], [5.262, 1.049, 21.52], [0.014, 1.004, 23.473], [3.172, 3.914, 18.083], [7.013, 8.696, 23.531], [1.636, 8.242, 17.609], [5.262, 6.297, 21.523], [8.998, 9.918, 13.136], [8.765, 2.299, 23.106], [1.764, 7.551, 23.11], [-0.096, 9.271, 15.82], [8.612, 7.968, 18.037], [0.015, 4.889, 22.007], [5.266, 9.021, 21.714], [3.516, 4.888, 22.005], [7.015, 1.003, 23.477], [10.336, 9.166, 18.092], [7.015, 4.886, 22.004], [1.763, 6.302, 21.525], [1.765, 2.299, 23.102], [7.016, 10.137, 22.003], [3.514, 3.445, 23.53], [3.76, 9.018, 18.054], [0.591, 7.034, 13.802], [10.23, 6.386, 16.214], [2.154, 1.236, 14.471], [6.206, 8.747, 14.181], [1.623, 5.5, 13.529], [5.248, 4.202, 18.376], [3.536, 0.259, 16.453], [9.262, 2.884, 18.286], [8.36, 6.078, 16.028], [0.621, 4.151, 14.84], [5.478, 0.8, 16.113], [1.478, 2.905, 16.944], [5.562, 3.97, 15.792], [5.477, 0.199, 17.892], [5.876, 3.337, 14.209], [6.75, 10.014, 15.914], [2.122, 9.251, 14.606], [2.213, 2.948, 15.181], [0.952, 7.692, 15.443], [4.869, 5.598, 14.807], [8.784, 0.079, 17.714], [7.644, 7.299, 15.038]]}, "notes_on_the_results": {"known_limit": "Where our DFT code holds a lanthanide's 4f shell in the core, it uses pslibrary's PAW files with an added f projector. That projector was set by agreement with VASP, so a repeat in VASP isn't wholly independent. "}, "run_times": ["melt and quench of 2 cells with the learned potential PET-MAD, 64 runs (167 atoms): 2,082 to 5,155 s each on 4 vCPUs (AMD EPYC, Intel Xeon).", "r²SCAN relaxation in our DFT code, 128 runs (167 atoms): 120 to 1,335 s each on 16 vCPUs (AMD EPYC, Intel Xeon).", "HSE06 single point in our DFT code, 4 runs (167 atoms): 457 to 1,070 s each on 16 vCPUs (AMD EPYC, Intel Xeon)."]}